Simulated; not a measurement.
{"series": "W(110) | 3 atomic planes of N-terminated TiN(111) | another conductor", "what_changes": "that conductor, and with it the match of the lattices", "about": "These values are gathered from the members' own records, and the series may have further members that aren't given here. A pair of members is compared in the methods that have both. The methods disagree on it if two put it in opposite orders, each by more than any stated margin, and it's otherwise too close to tell if one is within that margin. Signs are counted likewise. A percentage is null where the mean size is within the margin. Agreement between methods doesn't show that they're right.", "quantities": [{"quantity": "the specific resistance at 300 K, in fΩ m²", "methods_and_checks": ["Landauer transmission at zero bias between perfect leads, by plane-wave DFT, with every method on one structure. The value is 1/G − (1/G₁ + 1/G₂)/2, where G₁ and G₂ are the ballistic conductances of the two leads alone. This method missed its lab check. On sharp joins of 27 pairs of elemental metals, the main method differed from the resistances measured in cold, mostly sputtered multilayers by a factor of 1.8 on average, with 16 too high, and several off by over threefold. A magnet counted by a quarter of the sum of its two spins' resistances. Without the 4 pairs that mix most in those samples the mean factor was 1.6. Where two pairs' measurements differ by over 75%, it ordered them rightly 83% of the time. Through a layer of h-BN it was many orders of magnitude under the one measurement, whose transferred sheet may not have been in clean contact. We found no usable measurement for a conducting liner, a residue or a compound's join."], "members": [{"member": "Cu(111)", "note": "10:9:12 cells of W:TiN:Cu, with their closest rows of metal atoms 0° and 29° apart and strains of up to 2.2%. Other forms, in r²SCAN: 7.42 (0.02 J/m² higher).", "r²SCAN": 7.46, "PBEsol": 6.25, "LAK": 8.1, "PBEsol+SOC": 6.27}, {"member": "Mo(110)", "note": "10:9:10 cells of Mo:TiN:W, with their closest rows of metal atoms 0° apart and strains of up to 1.1%.", "r²SCAN": 2.55, "PBEsol": 2.42, "LAK": 2.64, "PBEsol+SOC": 2.64}, {"member": "W(110)", "note": "10:9:10 cells of W:TiN:W, with their closest rows of metal atoms 0° apart and strains of up to 1.3%.", "r²SCAN": 2.69, "PBEsol": 2.53, "LAK": 2.78, "PBEsol+SOC": 3.14}], "agreement": {"margin": 0.02, "all methods": {"on_each_member's_sign": {"agree": 3, "disagree": 0}, "on_each_pair's_order": {"agree": 3, "disagree": 0}}, "PBEsol against r²SCAN": {"on_each_member's_sign": {"agree": 3, "disagree": 0}, "on_each_pair's_order": {"agree": 3, "disagree": 0}, "mean_difference": -0.5, "mean_absolute_difference_as_percent_of_the_mean_size": 11.8, "mean_absolute_difference_in_changes_between_members_as_percent_of_their_mean_size": 22.0}, "LAK against r²SCAN": {"on_each_member's_sign": {"agree": 3, "disagree": 0}, "on_each_pair's_order": {"agree": 3, "disagree": 0}, "mean_difference": 0.273, "mean_absolute_difference_as_percent_of_the_mean_size": 6.5, "mean_absolute_difference_in_changes_between_members_as_percent_of_their_mean_size": 11.2}, "PBEsol+SOC against r²SCAN": {"on_each_member's_sign": {"agree": 3, "disagree": 0}, "on_each_pair's_order": {"agree": 3, "disagree": 0}, "mean_difference": -0.217, "mean_absolute_difference_as_percent_of_the_mean_size": 13.6, "mean_absolute_difference_in_changes_between_members_as_percent_of_their_mean_size": 33.4}}}, {"quantity": "the work of adhesion (the least, where several interfaces were parted), in J/m²", "methods_and_checks": ["Plane-wave DFT, at 0 K, with the other methods as single points. Works of adhesion missed our lab check, on 12 similar pairs, nearly all with Cu. Clean cells at 0 K differed from the measurements, most of which were made hot, by 99% of their size on average (10 too high)."], "members": [{"member": "Cu(111)", "note": "10:9:12 cells of W:TiN:Cu, with their closest rows of metal atoms 0° and 29° apart and strains of up to 2.2%.", "r²SCAN": 1.87, "PBEsol": 2.14, "RPBE": 0.94}, {"member": "Mo(110)", "note": "10:9:10 cells of Mo:TiN:W, with their closest rows of metal atoms 0° apart and strains of up to 1.1%.", "r²SCAN": 4.15, "PBEsol": 5.07, "RPBE": 3.39}, {"member": "W(110)", "note": "10:9:10 cells of W:TiN:W, with their closest rows of metal atoms 0° apart and strains of up to 1.3%.", "r²SCAN": 3.97, "PBEsol": 4.9, "RPBE": 3.23}], "agreement": {"margin": 0.05, "all methods": {"on_each_member's_sign": {"agree": 3, "disagree": 0}, "on_each_pair's_order": {"agree": 3, "disagree": 0}}, "PBEsol against r²SCAN": {"on_each_member's_sign": {"agree": 3, "disagree": 0}, "on_each_pair's_order": {"agree": 3, "disagree": 0}, "mean_difference": 0.707, "mean_absolute_difference_as_percent_of_the_mean_size": 21.2, "mean_absolute_difference_in_changes_between_members_as_percent_of_their_mean_size": 28.9}, "RPBE against r²SCAN": {"on_each_member's_sign": {"agree": 3, "disagree": 0}, "on_each_pair's_order": {"agree": 3, "disagree": 0}, "mean_difference": -0.81, "mean_absolute_difference_as_percent_of_the_mean_size": 24.3, "mean_absolute_difference_in_changes_between_members_as_percent_of_their_mean_size": 8.3}}}]}